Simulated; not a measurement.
{"material": "Ruddlesden–Popper Ca₂TiO₄, stress-free", "wanted": "its permittivity, soft modes and gap, as a capacitor's dielectric", "series": ["Ruddlesden–Popper A₂TiO₄, stress-free: A changes", "Ruddlesden–Popper Ca₂MO₄, stress-free: M changes", "Ruddlesden–Popper Caₙ₊₁TiₙO₃ₙ₊₁, stress-free: n changes"], "method": "Plane-wave PAW DFT in VASP 6.6.1 (a patched build, r10), at 0 K and without spin, in a neutral periodic cell, Ca₈Ti₄O₁₆. It has a cutoff of 600 eV, mostly the GW potentials, a correction for Pulay stress, and 8 k-points, moved a quarter of a step off Γ. The learned potential PET-MAD searched for distortions from 34 shaken starts, and PBEsol relaxed its lowest 3 minima and went on from the lowest. Each functional relaxed the atoms and the lattice itself, and went on downhill wherever a vibration at Γ was unstable, alone or with a strain, whose stiffness was taken from the learned potential. So only distortions with this cell's period were tried. Force constants are by central differences: along all 81 directions in PBEsol, and along the soft and polar ones (16 in r²SCAN+rVV10 and 16 in the LDA) in the others, with PBEsol's between the rest. Optical permittivities and Born charges are by perturbation theory, which VASP doesn't have for meta-GGAs. So each permittivity that is labelled r²SCAN+rVV10 has that functional's structure and forces, but PBEsol's optical part and Born charges on that structure. For fields of 1 MV/cm, the atoms are relaxed at fixed strain under the field's forces on their zero-field Born charges, with the symmetry that the field leaves. Gaps are on a finer mesh through Γ. A hybrid's is for the r²SCAN+rVV10 structure, as PBEsol's gap there plus the hybrid's change from it on a coarse mesh. The dielectric-dependent hybrid is PBE0 with its share of exact exchange set to 1 over PBEsol's mean optical permittivity there.", "definitions": "Permittivities are relative and at fixed strain, for one domain with classical ions at 0 K, and have no part from moving walls, hopping defects or carriers. a, b and c are the conventional axes of the ideal Ruddlesden–Popper structure, as this cell deforms them. Where it shears them, values along a, b and c are along the three perpendicular directions that lie nearest to them. A mean is a third of the trace. A numerical range is for every force constant being 0.1 eV/Å² stiffer or softer, and a permittivity is given as over a value where a direction that carries a dipole is too flat to resolve. The permittivity between two fields is the change in electric displacement over the change in field, each applied to the relaxed cell. An axis's soft mode is the lowest transverse vibration that gives at least a tenth of the ions' permittivity along it, or else the one that gives most. Where several give about a tenth, a slight change in the forces can change which that is. A negative frequency is an imaginary one. A polar distortion is one that allows a polarisation which the ions on their ideal sites wouldn't, and may be only a dopant's off-centring. Shifts are from the nearest ideal sites, less the anions' mean shift. Their polarisation has no part from the electrons, and includes that of the atoms that move around a dopant or vacancy, which isn't ferroelectricity. Space groups hold within 0.012 Å, and coordinations are Hoppe's effective ones. A cell's framework is the bonds of the cations on Ti's sites, up to 1.3 times each one's mean length. The cell counts as its phase while it keeps most of the ideal framework's bonds, gains few others, and keeps roughly its shape, so it may be tilted, distorted, or rebuilt around a dopant.", "known_errors": ["Against measurements, where the first method is judged by marks that were set beforehand. In these checks alone, a cell with any polar distortion counts as having a 1/ε of 0, since none of the measured crystals is ferroelectric.", "1/ε of titanates and KTaO₃ at room temperature, in r²SCAN+rVV10, PBEsol and the LDA: 5 values are off by a mean 46%, 61% and 32%, or with signs −43%, −61% and −12% (mark 20%). That misses. Scored again afterwards, with each polar cell's own permittivity: 5 values are off by a mean 36%, 42% and 32%, or with signs −33%, −41% and −12%.", "1/ε of rutile, titanates and BaZrO₃ under 50 K, in r²SCAN+rVV10, PBEsol and the LDA: 6 values are off by a mean 32%, 49% and 31%, or with signs −27%, −49% and −2.7% (mark 20%). That misses.", "1/ε between undoped oxides or their axes, in r²SCAN+rVV10, PBEsol and the LDA: 20 changes are off by 23%, 24% and 26% of their mean size (mark 50%); the sign is right in 20, 20 and 20 of 20 (mark 80%). That passes. Scored again afterwards, with each polar cell's own permittivity: 20 changes are off by 24%, 26% and 26% of their mean size; the sign is right in 20, 19 and 20 of 20.", "Whether a crystal, alloy or strained film is ferroelectric when cold, in r²SCAN+rVV10, PBEsol and the LDA: it's right in 17, 15 and 17 of 19 (mark 80%). That passes.", "SrTiO₃'s permittivity between ±1 MV/cm at room temperature, from a fit that is probably extrapolated, and which of two directions in rutile a field lowers more, in r²SCAN+rVV10, PBEsol and the LDA: 1 value is off by 39%, 54% and 17%, or with signs 39%, 54% and 17% (mark 30%); the sign is right in 1, 1 and 1 of 1 (mark 100%). That misses.", "Undoped oxides' soft modes at room temperature, in r²SCAN+rVV10, PBEsol and the LDA: 11 values are off by a mean 17%, 27% and 15%, or with signs −14%, −27% and −9% (mark 15%). That misses.", "Undoped oxides' lattice constants at room temperature, in r²SCAN+rVV10, PBEsol and the LDA: 12 values are off by a mean 0.2%, 0.3% and 1.2%, or with signs −0.2%, −0.3% and −1.2% (mark 0.5%). That passes.", "Undoped oxides' optical permittivity, which for the first method is PBEsol's on its structure, in r²SCAN+rVV10, PBEsol and the LDA: 7 values are off by a mean 15%, 16% and 15%, or with signs 15%, 16% and 15% (mark 10%). That misses.", "Undoped oxides' gaps, mostly optical ones, in HSE06, the dielectric-dependent hybrid, r²SCAN+rVV10, PBEsol and the LDA: 18 values are off by a mean 8%, 6%, 29%, 42% and 40%, or with signs −2.6%, 3.0%, −29%, −42% and −40% (mark 10%); 11 changes are off by 38%, 20%, 38%, 48% and 43% of their mean size (mark 50%); the sign is right in 10, 11, 10, 9 and 10 of 11 (mark 80%). That passes.", "A ferroelectric cell's permittivity is that of one frozen domain. So a dopant or strain that makes it more polar can lower it here, and yet raise it at room temperature, by bringing the Curie point nearer. No such permittivity has a check against measurements.", "A finer k-mesh moved a soft mode's force constant by up to 0.1 eV/Å² in rutile, anatase and SrTiO₃, which is about 3% of a permittivity of 100, and 30% of one of 1,000. Equivalent axes can differ by as much. Four cases were repeated whole on finer meshes, which moved their gaps by under 1%.", "In the first 63 repeats in Quantum ESPRESSO, with other potentials, PBEsol's 1/ε differed by a median 3%. Soft crystals differed more: KTaO₃'s permittivity was about 330 here and 2,500 there, and BaO's 109 and 75.", "The learned potential slightly favours polar forms. Of the first 135 cells that were searched again from another seed, two ended lower, by 1 and 4 meV per formula unit. "], "static_permittivity_along_a_b_c": {"r²SCAN+rVV10": [73.4, 73.4, 18.1], "PBEsol": [86.3, 86.3, 18.6], "LDA": [63.8, 63.8, 17.5]}, "mean_static_permittivity": {"r²SCAN+rVV10": 55.0, "PBEsol": 63.7, "LDA": 48.4}, "principal_static_permittivities": {"r²SCAN+rVV10": [18.1, 61.6, 85.3], "PBEsol": [18.6, 78.2, 94.3], "LDA": [17.5, 58.1, 69.5]}, "optical_permittivity_along_a_b_c": {"PBEsol on the r²SCAN+rVV10 structure": [5.15, 5.15, 4.84], "PBEsol": [5.13, 5.13, 4.8], "LDA": [5.16, 5.16, 4.83]}, "along b (the most polarisable axis in PBEsol)": {"static_permittivity's_numerical_range": {"r²SCAN+rVV10": [70.2, 77.1], "PBEsol": [82.1, 91.0], "LDA": [61.5, 66.3]}, "permittivity_between_fields_of_±1_MV_per_cm": {"r²SCAN+rVV10": 70.3, "PBEsol": 80.8, "LDA": 61.8}, "polarisation_gained_in_each_field_uC_per_cm2": {"r²SCAN+rVV10": [6.14, 6.14], "PBEsol": [7.06, 7.06], "LDA": [5.38, 5.38]}, "energy_stored_in_each_field_J_per_cm3": {"r²SCAN+rVV10": [2.99, 2.99], "PBEsol": [3.4, 3.4], "LDA": [2.64, 2.64]}}, "soft_mode_along_a_b_c_per_cm": {"r²SCAN+rVV10": [116, 116, 268], "PBEsol": [114, 114, 261], "LDA": [124, 124, 271]}, "its_share_of_the_ions'_permittivity": {"r²SCAN+rVV10": [0.38, 0.38, 0.11], "PBEsol": [0.35, 0.35, 0.14], "LDA": [0.25, 0.25, 0.13]}, "the_cell's_lowest_and_highest_optical_vibration_per_cm": {"PBEsol": [91, 791]}, "gap_eV": {"r²SCAN+rVV10": 2.84, "PBEsol": 2.4, "LDA": 2.4, "HSE06": 4.02, "dielectric-dependent hybrid": 4.27}, "dielectric-dependent_hybrid's_share_of_exact_exchange": 0.198, "space_group": {"r²SCAN+rVV10": "Pbca", "PBEsol": "Pbca", "LDA": "Pbca"}, "a_b_c_A": {"r²SCAN+rVV10": [3.802, 3.802, 11.886], "PBEsol": [3.814, 3.814, 11.78], "LDA": [3.773, 3.773, 11.668]}, "angles_deg": {"r²SCAN+rVV10": [90.0, 90.0, 89.7], "PBEsol": [90.0, 90.0, 89.9], "LDA": [90.0, 90.0, 89.9]}, "volume_per_formula_unit_A3": {"r²SCAN+rVV10": 85.9, "PBEsol": 85.66, "LDA": 83.04}, "mean_polar_shift_of_Ti_along_a_b_c_A": {"r²SCAN+rVV10": [0.0, 0.0, 0.0], "PBEsol": [0.0, 0.0, 0.0], "LDA": [0.0, 0.0, 0.0]}, "mean_angle_at_the_anions_that_join_octahedra_deg": {"r²SCAN+rVV10": 157.8, "PBEsol": 157.0, "LDA": 156.4}, "what_explains_them_in_r²SCAN+rVV10": {"by_element": {"Ca": {"mean_bond_A": 2.409, "shortest_bond_A": 2.263, "coordination": 6.0, "largest_shift_A": 0.18, "mean_PBEsol_born_charge_along_a_b_c_e": [2.32, 2.32, 2.68]}, "Ti": {"mean_bond_A": 1.947, "shortest_bond_A": 1.937, "coordination": 6.0, "largest_shift_A": 0.0, "mean_PBEsol_born_charge_along_a_b_c_e": [6.83, 6.83, 5.21]}, "O": {"largest_shift_A": 0.37, "mean_PBEsol_born_charge_along_a_b_c_e": [-2.87, -2.87, -2.64]}}, "framework's_bonds": {"ideal": 24, "lost": 0, "new": 0}, "valence_edge": {"over_the_mean_potential_at_the_oxygen_cores_eV": 121.68, "elements'_shares": {"O": 0.95}}, "conduction_edge": {"over_the_mean_potential_at_the_oxygen_cores_eV": 124.52, "elements'_shares": {"Ti": 0.95}}}, "r²SCAN+rVV10_structure": {"cell_A": [[3.813, 3.813, 0.0], [3.791, -3.791, 0.0], [0.0, 0.0, -11.886]], "fractional_positions": {"Ca": "0.9880 0.4734 0.1490; 0.0120 0.5266 0.8510; 0.5120 0.9734 0.1490; 0.4880 0.0266 0.8510; 0.9880 0.0266 0.6490; 0.0120 0.9734 0.3510; 0.5120 0.5266 0.6490; 0.4880 0.4734 0.3510", "Ti": "0.0000 0.5000 0.5000; 0.5000 0.0000 0.5000; 0.0000 0.0000 0.0000; 0.5000 0.5000 0.0000", "O": "0.9471 0.4867 0.6637; 0.0529 0.5133 0.3363; 0.2906 0.2910 0.5173; 0.9471 0.0133 0.1637; 0.0529 0.9867 0.8363; 0.5529 0.9867 0.6637; 0.4471 0.0133 0.3363; 0.2906 0.2090 0.0173; 0.2094 0.7910 0.5173; 0.2094 0.7090 0.0173; 0.7906 0.2090 0.4827; 0.7094 0.7090 0.4827; 0.5529 0.5133 0.1637; 0.4471 0.4867 0.8363; 0.7094 0.7910 0.9827; 0.7906 0.2910 0.9827"}}, "run_times": ["a search with the learned potential PET-MAD, 3 runs (16 to 28 atoms): 34 to 93 s each on 16 vCPUs (AMD EPYC).", "PBEsol relaxation in VASP, 8 runs (16 to 28 atoms): 96 to 352 s each on 16 vCPUs (AMD EPYC, Intel Xeon).", "PBEsol forces on displaced atoms in VASP, 5 runs (16 to 28 atoms): 248 to 1,317 s each on 16 vCPUs (AMD EPYC).", "r²SCAN+rVV10 relaxation in VASP, 3 runs (16 to 28 atoms): 630 to 951 s each on 16 vCPUs (AMD EPYC).", "PBEsol permittivity and Born charges by perturbation theory in VASP, 4 runs (16 to 28 atoms): 528 to 1,285 s each on 16 vCPUs (AMD EPYC, Intel Xeon).", "r²SCAN+rVV10 forces on displaced atoms in VASP, 7 runs (16 to 28 atoms): 498 to 1,077 s each on 16 vCPUs (AMD EPYC, Intel Xeon).", "r²SCAN+rVV10 relaxation under constant forces in VASP (28 atoms): 1,196 s on 16 vCPUs (AMD EPYC).", "r²SCAN+rVV10 levels on a fine mesh in VASP (28 atoms): 439 s on 16 vCPUs (AMD EPYC).", "PBEsol relaxation under constant forces in VASP (28 atoms): 276 s on 16 vCPUs (AMD EPYC).", "PBEsol levels on a fine mesh in VASP, 4 runs (16 to 28 atoms): 107 to 304 s each on 16 vCPUs (AMD EPYC, Intel Xeon).", "LDA relaxation in VASP, 3 runs (16 to 28 atoms): 141 to 285 s each on 16 vCPUs (AMD EPYC).", "LDA forces on displaced atoms in VASP, 4 runs (16 to 28 atoms): 131 to 834 s each on 16 vCPUs (AMD EPYC).", "LDA permittivity and Born charges by perturbation theory in VASP (28 atoms): 1,126 s on 16 vCPUs (Intel Xeon).", "LDA relaxation under constant forces in VASP (28 atoms): 108 s on 16 vCPUs (Intel Xeon).", "LDA levels on a fine mesh in VASP (28 atoms): 125 s on 16 vCPUs (Intel Xeon).", "HSE06 single point in VASP, 3 runs (16 to 28 atoms): 238 to 1,084 s each on 32 vCPUs (AMD EPYC, Intel Xeon).", "dielectric-dependent hybrid single point in VASP (28 atoms): 1,064 s on 32 vCPUs (AMD EPYC)."]}